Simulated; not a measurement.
{"formula": "AgCuCdGeSe4", "space_group": "I-4", "property": "electronic permittivity and Born charges", "method": {"name": "HSE06 perturbation theory, with the ions held, on the structure from r²SCAN+rVV10", "program": "dft", "known_error": "In our tests of HSE06 on 19 crystals without moments, the electronic permittivity was typically 2% from the measured one, and at worst 35% too low."}, "notes": ["The structure's stability wasn't tested in HSE06.", "The remaining notes are on the crystal's structure and ground state.", "r²SCAN+rVV10 puts Cu's and Ag's filled d levels too high, so such a compound's gap is typically 0.6 to 1.1 eV too narrow, and can close."], "caution": "Some of these results are doubtful; see the notes after them.", "structure": {"cell": {"a": 5.861, "c": 11.313}, "sites": [["Ag", "2a", 0, 0, 0], ["Cu", "2b", 0, 0, 0.5], ["Cd", "2c", 0, 0.5, 0.25], ["Ge", "2d", 0, 0.5, 0.75], ["Se", "8g", 0.2133, 0.2544, 0.6222]], "relaxed_in": "r²SCAN+rVV10", "starting_structure": "a calculated one from the Open Quantum Materials Database"}, "values": {"electronic_permittivity": null, "refractive_index": null, "principal_refractive_indices": null, "birefringence": null, "reflectance_below_the_gap": null, "electronic_polarisability_Å3_per_formula_unit": null, "electronic_permittivity_tensor": null, "born_charges_e": null}, "ground_state": {"method": "r²SCAN+rVV10", "program": "dft", "energy_above_hull_meV_per_atom": 13, "magnetic_order": "none"}, "notes_on_the_results": {"notes": ["The numbers that follow are only as calculated, and are too unsure to count as results. The response to a field didn't converge with the k-points of our usual mesh, and no finer one was run.", "Electronic permittivity ε∞, with the ions held: 7.63 in the plane of a and b and 7.92 along c, with a mean of 7.73. Well below the gap and above the vibrations, the mean gives a refractive index of 2.780, and the birefringence is 0.052, with the higher index for a field along c.", "Born charges in e, as means over directions: Ag +1.15, Cu +0.99, Cd +2.43 (principal values +1.75, +2.76 and +2.76), Ge +2.67, Se −1.81 (principal values −2.59, −1.62 and −1.23).", "Where the gap without exact exchange is narrow or closed, as it is here, HSE06's electronic permittivity can be far off."]}, "run_times": {"this_property": ["HSE06 single point (8 atoms, 4×4×4 k-mesh): 34 s on 16 vCPUs (AMD EPYC).", "HSE06 DFPT permittivity and Born charges with their ground state (8 atoms, 4×4×4 k-mesh): 9.3 min on 16 vCPUs (AMD EPYC).", "Together these used 2.6 vCPU-hours."]}}